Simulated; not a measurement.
{"formula": "Mg(SH)I", "space_group": "P6_3mc", "property": "refractive index and optical absorption", "method": {"name": "r²SCAN+rVV10 by independent particles, moved to HSE06's gap, without excitons, local fields, phonons or spin–orbit coupling", "program": "dft", "known_error": "In our tests on 54 crystals with direct gaps over 1.2 eV, it missed the refractive index measured below the gap by 3% on average, while Abbe numbers were about a quarter too high, and absorption near the edge was often only half the measured."}, "notes": ["Local fields would lower the index and the absorption most for light polarised perpendicular to its layers. In our tests on four layered semiconductors, that index less the one within the layers was 0.2 to 0.6 too high, so a large birefringence may be half the real one, and a small one many times too small or of the wrong sign. If p, d or f levels of I form a band edge, spin–orbit coupling mixes them, which can shrink the spread between polarisations.", "The remaining notes are on the crystal's structure and ground state.", "The gap in r²SCAN+rVV10 is typically 20 to 30% too narrow, by our tests.", "With spin–orbit coupling a gap in r²SCAN+rVV10 is usually too narrow, so it needn't be nearer the real one than the gap without."], "caution": "Some of these results are doubtful; see the notes after them.", "values": {"refractive_index_at_long_wavelengths": 2.02, "electronic_permittivity": 4.08, "refractive_index_at_589_nm": 2.08, "refractive_index_at_589_nm_by_polarisation": {"across c": 2.08, "along c": 2.07}, "birefringence_at_long_wavelengths": 0.003, "birefringence_at_589_nm": 0.005, "abbe_number": 24, "onset_of_direct_absorption_at_1_per_μm_eV": 4.72, "onset_above_band_gap_eV": 0.42, "onset_of_direct_absorption_at_10_per_μm_eV": 5.1, "direct_absorption_at_589_nm_per_μm": 0, "efficiency_of_an_ideal_solar_cell_0.5_μm_thick_by_direct_absorption_percent": 0.0}, "structure": {"cell": {"a": 4.053, "c": 12.774}, "sites": [["Mg", "2b", "1/3", "2/3", 0], ["H", "2a", 0, 0, 0.1879], ["S", "2a", 0, 0, 0.0825], ["I", "2b", "1/3", "2/3", 0.3551]], "relaxed_in": "r²SCAN+rVV10", "starting_structure": "a calculated one, made by putting other elements into a structure from the Materials Project or the Crystallography Open Database and relaxing it with the learned potential PET-OMat"}, "ground_state": {"method": "r²SCAN+rVV10", "program": "dft", "energy_above_hull_meV_per_atom": 20, "magnetic_order": "none"}, "notes_on_the_results": {"notes": ["Every transition is moved up by 0.37 eV, which makes the least direct gap 4.41 eV, as in HSE06. The band gap in HSE06 is 4.31 eV, and without phonons nothing is absorbed between the two.", "The transition across r²SCAN+rVV10's least direct gap, at Γ, is allowed: its Kane energy 2|p|²/m is 2.14 eV, as a mean over polarisations (3.2 across c and 0.00 along c). That is summed over the 2 transitions within about 0.03 eV of the lowest.", "Direct absorption that is under 1 per μm, but can still matter in a thick piece, begins at the least direct gap of 4.41 eV.", "Some polarisation reaches 1 per μm at 4.70 eV, and at 5.33 eV all of them do, a spread of 0.63 eV. By axis, it is first reached at 4.70 eV across c and 5.33 eV along c.", "Up to 11 eV, the mean ε₂, smoothed by 0.1 eV, has peaks of 10 at 6.9 eV and 6.7 at 9.1 eV.", "Spin–orbit coupling, which is left out, narrows the least direct gap by 0.38 eV, and may move the onsets by as much.", "The onsets share the error of HSE06's gap. In our tests on crystals other than halides to which it gave 4 to 6 eV, HSE06 missed 14 measured band gaps by 0.4 eV on average, nearly always too narrow, and 28 edges of absorption by as much, either way."]}, "run_times": {"this_property": ["HSE06 single point with band energies (8 atoms, 50 k-points, bands at 2 k-points): 11 s on 16 vCPUs (AMD EPYC).", "r²SCAN+rVV10 single point with independent-particle optics (8 atoms, 147 k-points, 69 bands, k·p interpolation between the k-points): 30 s on 4 vCPUs (Intel Xeon).", "r²SCAN+rVV10 single point with independent-particle optics (8 atoms, 147 k-points, 1 k-point for the optics, 18 empty bands): 20 s on 4 vCPUs (Intel Xeon).", "Together these used 6.3 vCPU-minutes."]}}